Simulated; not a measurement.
{"formula": "La3P2S", "space_group": "P-3m1", "property": "plasma frequency and Fermi velocity", "method": {"name": "r²SCAN+rVV10", "program": "The DFT code and BoltzTraP2 26.3.1", "known_error": "In our tests on 28 metals, its plasma frequencies missed the measured ones by 13% in the median and were mostly too high, most of all in the magnets Fe and FeSn, at 1.7 and 2.6 times the measured."}, "notes": ["BoltzTraP2 interpolated the bands from 362 irreducible k-points. The sums over the Fermi surface are at 300 K, without spin–orbit coupling. The plasma frequency is Drude's, unscreened. All electrons are taken to have one mean free path λ, which isn't calculated. Correlations that make electrons heavier are left out."], "caution": "The crystal's structure or ground state is in some doubt; see the notes after the results.", "values": {"plasma_frequency_eV": 3.67, "rms_fermi_velocity_1e5_m_per_s": 6.95, "resistivity_times_mean_free_path_1e-16_ohm_m2": 25.8, "lowest_plasma_frequency_eV": 3.3, "highest_plasma_frequency_eV": 3.85, "resistivity_times_mean_free_path_along_best_axis_1e-16_ohm_m2": 23.9, "resistivity_times_mean_free_path_along_worst_axis_1e-16_ohm_m2": 31.0}, "structure": {"cell": {"a": 4.237, "c": 10.374}, "sites": [["La", "1a", 0, 0, 0], ["La", "2d", "1/3", "2/3", 0.3288], ["P", "2d", "1/3", "2/3", 0.8291], ["S", "1b", 0, 0, 0.5]], "relaxed_in": "r²SCAN+rVV10", "starting_structure": "a calculated one from the Open Quantum Materials Database"}, "ground_state": {"method": "r²SCAN+rVV10", "program": "dft", "energy_above_hull_meV_per_atom": 10, "magnetic_order": "none"}, "notes_on_the_results": {"notes": ["The plasma frequency is 3.85 eV in the ab plane and 3.30 along c, with a root mean square of 3.67. On their own k-mesh, these sums have 0.29 states per eV and atom at the Fermi level.", "The resistivity times λ is 23.9 × 10⁻¹⁶ Ω m² in the ab plane and 31.0 along c, with a harmonic mean of 25.8.", "The remaining notes are on the crystal's structure and ground state.", "The crystal lies 10 meV per atom above another structure of this formula, one from Alexandria in space group Immm."]}, "run_times": {"this_property": ["r²SCAN+rVV10 single point with band energies (6 atoms, 243 k-points, bands at 68 k-points): 16 s on 4 vCPUs (Intel Xeon).", "r²SCAN+rVV10 single point with band energies, 4 runs (6 atoms, 243 k-points): from 6 s (bands at 168 k-points) to 10 s (bands at 320 k-points) on 16 vCPUs, summing to 30 s.", "BoltzTraP2, band interpolation and Boltzmann transport, 3 runs (6 atoms, 2 bands): from 4 s (68 irreducible k-points) to 5 s (362 irreducible k-points) on 4 vCPUs (AMD EPYC), summing to 13 s.", "Together these used 9.9 vCPU-minutes."]}}